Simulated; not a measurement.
{"formula": "HfMnIr2", "space_group": "Pmmm", "property": "relaxed structure and formation energy", "method": {"name": "r²SCAN", "program": "dft", "known_error": "On magnetic metals in our tests, it missed measured formation enthalpies by 0.08 eV per atom and volumes by 2% on average. Its competing phases and elements may have used any of our builds. Put on one zero, their energies agreed within 0.13 meV per atom in nine of ten, but about one magnetic run in fifty ended in another state."}, "notes": ["A learned potential took the relaxation's first steps, and DFT finished it. No distortion of lower symmetry was looked for, except any that an order of spins or orbitals brings, so the crystal may be unstable against one.", "The values with spin–orbit coupling rest on a further run, with no atom moved and the spins started along c. All the others leave it out.", "The hull is built from a list of measured and predicted phases of these elements, in the same method. Most of those were relaxed by a learned potential and then loosely by DFT, which in a few left the potential's cell as it was.", "In our tests the cohesive energies of 22 transition metals missed by 0.4 eV per atom on average, and a compound carries its elements' errors in proportion.", "The states at the Fermi level are averaged over about 0.1 eV.", "The formation energy is relative to hcp Hf, antiferromagnetic δ-Mn (lower in r²SCAN than its usual form) and fcc Ir.", "r²SCAN can give a metal moments that are too large, or that the real one lacks, and can choose the wrong order."], "caution": "Some of these results are doubtful; see the notes after them.", "structure": {"cell": {"a": 3.067, "b": 3.457, "c": 5.938}, "sites": [["Hf", "1a", 0, 0, 0], ["Mn", "1c", 0, 0, 0.5], ["Ir", "2t", 0.5, 0.5, 0.2605]], "relaxed_in": "r²SCAN", "before_relaxation": {"source": "a calculated one from the Alexandria database", "space_group": "P4/mmm", "cell": {"a": 3.263, "c": 6.037}, "sites": [["Hf", "1a", 0, 0, 0], ["Mn", "1b", 0, 0, 0.5], ["Ir", "2h", 0.5, 0.5, 0.2585]]}}, "values": {"formation_energy_eV_per_atom": -0.792, "energy_above_hull_meV_per_atom": 45, "cohesive_energy_eV_per_atom": 6.75, "band_gap_eV": 0.0, "states_at_fermi_level_per_eV_per_atom": 0.27, "unenhanced_sommerfeld_coefficient_mJ_per_K2_per_mol_of_atoms": 0.64, "density_g_per_cm3": 16.3, "volume_Å3_per_atom": 15.74, "magnetic_order": "antiferromagnetic", "kind_of_order_is_decided_in_this_method": true, "net_moment_μB_per_formula_unit": 0.0, "formation_energy_with_spin_orbit_eV_per_atom": -0.786, "band_gap_with_spin_orbit_eV": 0.0, "states_at_fermi_level_with_spin_orbit_per_eV_per_atom": 0.29, "dimensions_of_bonding": 3, "is_polar": false, "nearest_neighbours_Å": {"Mn–Ir": 2.71, "Hf–Ir": 2.78}, "neighbours": {"Hf": "8 Ir at 2.78 Å, 2 Mn at 2.97 Å and 4 Hf (2 at 3.07 and 2 at 3.46 Å)", "Mn": "8 Ir at 2.71 Å, 2 Hf at 2.97 Å and 2 Mn at 3.07 Å", "Ir": "4 Mn at 2.71 Å, 4 Hf at 2.78 Å and 4 Ir (1 at 2.84, 2 at 3.07 and 1 at 3.09 Å)"}, "lowest_mixture_of_other_formulas": [{"formula": "HfIr2", "space_group": "I4_1/amd", "share_of_atoms": 0.375, "formation_energy_eV_per_atom": -0.923, "structure_is_from": "OQMD"}, {"formula": "Mn2Ir", "space_group": "Cmcm", "share_of_atoms": 0.375, "formation_energy_eV_per_atom": -0.408, "structure_is_from": "Alexandria"}, {"formula": "HfIr", "space_group": "Cmcm", "share_of_atoms": 0.25, "formation_energy_eV_per_atom": -1.053, "structure_is_by_analogy": true}], "energy_above_that_mixture_meV_per_atom": -29}, "notes_on_the_results": {"notes": ["The crystal's relaxation began in space group P4/mmm with 4 atoms in the primitive cell, and didn't keep that symmetry.", "The crystal lies 45 meV per atom above another structure of this formula, one from OQMD in space group P4/mmm. That structure has a formation energy of −0.837 eV per atom and 15.6 Å³ per atom, and is listed with 4 atoms in its primitive cell. On its own mesh of k-points, that structure's gap is zero in r²SCAN.", "Against the structure on which the magnetic orders were first compared, the lowest one's relaxation strains the crystal by up to 6.8%.", "Its electrons could fill whole bands, but these overlap the next by at least 1.73 eV."]}, "run_times": {"relaxation_and_ground_state": ["The learned potential PET-OMat, first guess at the structure, which DFT may not use (4 atoms): 7 s on 4 vCPUs (AMD EPYC).", "r²SCAN single point, 11 runs (spin-polarised): from 8 s (4 atoms, 150 k-points) to 38 s (16 atoms, 128 k-points, light settings) on 4 vCPUs (Intel Xeon), summing to 3.3 min.", "r²SCAN single point, 3 runs (spin-polarised): from 15 s (8 atoms, 720 k-points) to 54 s (8 atoms, 1,734 k-points) on 16 vCPUs (Intel Xeon), summing to 85 s.", "r²SCAN relaxation (4 atoms, 576 k-points, spin-polarised, 5 steps): 24 s on 4 vCPUs (Intel Xeon).", "r²SCAN relaxation, 6 runs (spin-polarised): from 7 s (8 atoms, 288 k-points, 4 steps) to 46 s (8 atoms, 1,734 k-points, 4 steps) on 16 vCPUs, summing to 2.0 min.", "r²SCAN single point with band energies (8 atoms, 720 k-points, bands at 289 k-points, spin-polarised): 32 s on 16 vCPUs (Intel Xeon).", "r²SCAN single point with density of states (8 atoms, 150 k-points, 1,200-point k-mesh for the density of states, spin-polarised): 21 s on 16 vCPUs (Intel Xeon).", "r²SCAN+SOC single point with density of states (8 atoms, 150 k-points, 1,200-point k-mesh for the density of states): 69 s on 16 vCPUs (Intel Xeon).", "Together these used 1.7 vCPU-hours."]}}